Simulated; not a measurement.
{"formula": "BaO", "space_group": "P6_3/m", "property": "effective masses", "method": {"name": "r²SCAN+rVV10 without spin–orbit coupling or phonons, as the bare bands' conductivity masses, averaged over each edge's carriers at 300 K", "program": "The DFT code and BoltzTraP2 26.3.1"}, "notes": ["A carrier's mass is the harmonic mean over directions.", "The distance to the next band is the least at one k-point, among the states within 0.1 eV of the edge.", "Coordinates of k are in the reciprocal axes of the conventional cell.", "The remaining notes are on the crystal's structure and ground state.", "The gap in r²SCAN+rVV10 is typically 20 to 30% too narrow, by our tests."], "caution": "Some of these results are doubtful; see the notes after them.", "structure": {"cell": {"a": 9.959, "c": 4.404}, "sites": [["Ba", "6h", 0.0792, 0.4036, 0.25], ["O", "6h", 0.0738, 0.6576, 0.25]], "relaxed_in": "r²SCAN+rVV10", "starting_structure": "a calculated one from the Alexandria database"}, "values": {"electron_mass_mₑ": 0.6, "electron_masses_by_direction_mₑ": {"in the ab plane": 0.53, "along c": 0.79}, "electron_density_of_states_mass_mₑ": 0.59, "effective_density_of_conduction_states_at_300_K_per_cm3": 1.1e+19, "conduction_bottom_at": "Γ", "distance_to_the_next_conduction_band_eV": 1.25, "hole_mass_mₑ": 2.1, "hole_masses_by_direction_mₑ": {"in the ab plane": 2.7, "along c": 1.5}, "hole_density_of_states_mass_mₑ": 3.4, "effective_density_of_valence_states_at_300_K_per_cm3": 1.6e+20, "valence_top_at": "near k = (0, 0, 0.36)", "distance_to_the_next_valence_band_eV": 0.02}, "measured": ["Measured on BaO (phase not stated): electron mass 0.59 m_e (600 K, Hall mobility).", "Measured on BaO (phase not stated): electron mass 0.86 m_e (500 to 700 K, polaron, Hall mobility)."], "ground_state": {"method": "r²SCAN+rVV10", "program": "dft", "energy_above_hull_meV_per_atom": 211, "magnetic_order": "none"}, "notes_on_the_results": {"notes": ["The gap of these bands, 1.32 eV, is well under HSE06's with spin–orbit coupling, 2.42, so their edges may be other states than the real ones, or have other shapes.", "The remaining notes are on the crystal's structure and ground state.", "The crystal lies 211 meV per atom above another structure of this formula, a measured one (COD 9008599) in space group Fm-3m."], "on_the_method": {"known_error": "These bands' gap is far from HSE06's, which our tests don't cover, and a light band's mass can then be off by a factor of two or more."}}, "run_times": {"this_property": ["r²SCAN+rVV10 single point with band energies, 6 runs (12 atoms, 45 k-points): from 7 s (bands at 30 k-points) to 18 s (bands at 320 k-points) on 16 vCPUs (AMD EPYC), summing to 68 s.", "r²SCAN+rVV10 single point with band energies (12 atoms, 45 k-points, bands at 1 k-point): 7 s on 4 vCPUs (AMD EPYC).", "BoltzTraP2, band interpolation and Boltzmann transport (12 atoms, 7 bands, 530 irreducible k-points): 21 s on 4 vCPUs (AMD EPYC).", "Together these used 20 vCPU-minutes."]}}